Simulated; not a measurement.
{"formula": "VRh", "space_group": "Cmmm", "property": "Bader charges", "method": {"name": "r²SCAN, with Bader's analysis of the density", "program": "our DFT code", "known_error": "In our tests on over 100 crystals, our DFT code's and VASP's mean charges of an element differed by 0.01 e in the median, and by about 0.3 e at most, in perchlorates, where our DFT code's match a calculation with all the electrons."}, "notes": ["A Bader charge is not an oxidation state: in a salt it's usually smaller, and in an alloy it also counts how the atoms share the space.", "Our own script averages the atoms' charges, and gives any maximum of the density on a bond between two like atoms of a non-metal or metalloid to those atoms.", "Electrons between the atoms, as in an electride, count as an atom's unless the density has a maximum there."], "caution": "The crystal's structure or ground state is in some doubt; see the notes after the results.", "values": {"mean_charges_e": {"V": 1.06, "Rh": -1.06}, "mean_basin_volumes_Å3": {"V": 9.6, "Rh": 17.3}}, "structure": {"cell": {"a": 5.744, "b": 6.7, "c": 2.793}, "sites": [["V", "4g", 0.2054, 0, 0], ["Rh", "4j", 0, 0.2836, 0.5]], "relaxed_in": "r²SCAN", "starting_structure": "a calculated one from the Materials Project"}, "ground_state": {"method": "r²SCAN", "program": "our DFT code", "energy_above_hull_meV_per_atom": 0, "magnetic_order": "antiferromagnetic", "kind_of_order_is_decided_in_this_method": false}, "notes_on_the_results": {"notes": ["The remaining notes are on the crystal's structure and ground state.", "The magnetic order is undecided, since the lowest states are too close to rank with confidence. DFT often gives a metal weak moments that the real one lacks, so this one's may not be real."]}, "run_times": {"this_property": ["Our DFT code, r²SCAN single point with Bader charges (4 atoms, 4,000 k-points, spin-polarised): 55 s on 16 vCPUs (AMD EPYC)."]}}